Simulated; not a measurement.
{"formula": "C4H5CoN9", "space_group": "P2_1/c", "property": "refractive index and optical absorption", "method": {"name": "r²SCAN+rVV10 by independent particles, moved to HSE06's gap, without excitons, local fields, phonons or spin–orbit coupling", "program": "dft", "known_error": "We have no test on magnets, and in our tests on 54 other crystals with direct gaps over 1.2 eV, it missed the refractive index measured below the gap by 3% on average."}, "notes": ["HSE06 can open a false gap in a magnetic chalcogenide, pnictide or intermetallic compound of V, Cr, Fe, Co or Ni that is really a metal, or make a real gap far too wide: in one of our tests three times the measured one.", "The onsets share the error of HSE06's gap. In our tests on 44 magnetic insulators of 3d metals, HSE06 missed the measured gap, mostly an edge of absorption, by 0.7 eV on average, and was usually too wide.", "The remaining notes are on the crystal's structure and ground state.", "r²SCAN makes azides too stable beside N₂. So an azide can seem stable though the real one would release energy by giving off N₂.", "Without a U, the gap in r²SCAN+rVV10 of a compound with moments on an open d shell can be several times too narrow.", "r²SCAN+rVV10 can choose the wrong magnetic order, or give one to a crystal that really has none."], "caution": "Some of these results are doubtful; see the notes after them.", "values": {"refractive_index_at_long_wavelengths": 1.91, "electronic_permittivity": 3.67, "refractive_index_at_589_nm": 1.99, "refractive_index_at_589_nm_by_polarisation": {"at 21° from c": 1.87, "along b": 1.94, "at 18° from a": 2.14}, "birefringence_at_long_wavelengths": 0.236, "birefringence_at_589_nm": 0.262, "abbe_number": 16, "onset_of_direct_absorption_at_1_per_μm_eV": 3.11, "onset_above_band_gap_eV": 0.02, "onset_of_direct_absorption_at_10_per_μm_eV": 3.88, "direct_absorption_at_589_nm_per_μm": 0, "efficiency_of_an_ideal_solar_cell_0.5_μm_thick_by_direct_absorption_percent": 2.8}, "structure": {"cell": {"a": 7.238, "b": 14.03, "c": 9.949, "beta": 129.41}, "sites": [["Co", "4e", 0.1478, 0.0742, 0.4809], ["C", "4e", 0.0335, 0.7406, 0.4672], ["C", "4e", 0.0368, 0.6679, 0.3693], ["C", "4e", 0.2442, 0.247, 0.8778], ["C", "4e", 0.2485, 0.1779, 0.7825], ["N", "4e", 0.1028, 0.1758, 0.3051], ["N", "4e", 0.1083, 0.1846, 0.6079], ["N", "4e", 0.1778, 0.5913, 0.4496], ["N", "4e", 0.2035, 0.5313, 0.1617], ["N", "4e", 0.199, 0.5388, 0.8665], ["N", "4e", 0.3416, 0.5667, 0.8567], ["N", "4e", 0.3722, 0.5825, 0.2184], ["N", "4e", 0.4618, 0.1282, 0.2265], ["N", "4e", 0.478, 0.5991, 0.8409], ["H", "4e", 0.1472, 0.734, 0.6075], ["H", "4e", 0.1595, 0.5358, 0.3773], ["H", "4e", 0.2783, 0.5846, 0.5805], ["H", "4e", 0.3566, 0.2412, 1.0178], ["H", "4e", 0.3623, 0.1162, 0.8435]], "relaxed_in": "r²SCAN+rVV10", "starting_structure": "a measured one from the Crystallography Open Database"}, "ground_state": {"method": "r²SCAN+rVV10", "program": "dft", "energy_above_hull_meV_per_atom": 290, "magnetic_order": "antiferromagnetic"}, "notes_on_the_results": {"notes": ["Every transition is moved up by 1.65 eV, which makes the least direct gap 3.11 eV, as in HSE06. That is also its band gap, to within 0.02 eV.", "The transition across r²SCAN+rVV10's least direct gap is weak: its Kane energy 2|p|²/m is 0.02 eV, as a mean over polarisations. Several states lie at each end, and the Kane energy is summed over those at one end. The first transition at that point whose mean Kane energy is 1 eV or more lies 1.69 eV higher.", "The polarisations' onsets lie close together: their spread, from where one reaches 1 per μm to where all do, is 0.01 eV.", "Up to 10 eV, the mean ε₂, smoothed by 0.1 eV, has 6 peaks, of which the lowest in energy and the most prominent are 0.47 at 3.4 eV, 3.8 at 4.9 eV, 5.5 at 6.3 eV and 4.3 at 8.5 eV.", "Sunlight (AM1.5G) offers 1.4 mA/cm² above the band gap of 3.09 eV, of which a film 500 nm thick on a mirror, with no reflection at its front, absorbs 1.1. With only the radiative loss of a perfect absorber with that gap, a film's efficiency would be 2.8%. That is as uncertain as the absorption near the edge.", "The shift exceeds the gap that it corrects, so the strength of the absorption near the edge is uncertain. Where that absorption is strong, the index is uncertain too, even at long wavelengths. In a magnet one shift for all transitions is crude, and those within an ion's own shell, which colour many such crystals, are missing.", "The remaining notes are on the crystal's structure and ground state.", "Its volume ends 5% smaller than in the measured structure from which it began."]}, "run_times": {"this_property": ["HSE06 single point with band energies (152 atoms, 4 k-points, bands at 1 k-point, spin-polarised): 4.0 min on 32 vCPUs (AMD EPYC).", "r²SCAN+rVV10 single point with independent-particle optics (152 atoms, 36 k-points, 743 bands, k·p interpolation between the k-points, spin-polarised): 11 min on 16 vCPUs (AMD EPYC).", "r²SCAN+rVV10 single point with independent-particle optics (152 atoms, 36 k-points, 1 k-point for the optics, 221 empty bands, spin-polarised): 18 min on 16 vCPUs (AMD EPYC).", "Together these used 9.9 vCPU-hours."]}}